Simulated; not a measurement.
{"formula": "K3Sr2PaO6", "space_group": "C2/m", "property": "band gap", "method": {"name": "HSE06, without phonons or spin–orbit coupling, but for the values that name the coupling", "program": "dft", "known_error": "In our three tests on gaps that end in an empty f level, HSE06 without spin–orbit coupling lay 0 to 1.1 eV above the measured optical gap."}, "notes": ["The change that spin–orbit coupling makes to the gap is from HSE06 made self-consistent with it.", "Coordinates of k are in the reciprocal axes of the conventional cell.", "The remaining notes are on the crystal's structure and ground state.", "Few compounds of Pa have been made, so a missing competing phase is likelier than usual."], "structure": {"cell": {"a": 6.317, "b": 10.929, "c": 6.547, "beta": 108.88}, "sites": [["K", "2a", 0, 0, 0], ["K", "4g", 0, 0.3315, 0], ["Sr", "4h", 0, 0.1666, 0.5], ["Pa", "2d", 0, 0.5, 0.5], ["O", "4i", 0.271, 0, 0.6928], ["O", "8j", 0.2121, 0.3527, 0.6945]], "relaxed_in": "r²SCAN", "starting_structure": "a calculated one from the Alexandria database"}, "values": {"band_gap_eV": 5.4, "gap_type": "indirect, but nearly direct", "valence_top_at": "zone-boundary point k = (0, 1, 0)", "conduction_bottom_at": "Γ", "least_direct_gap_eV": 5.42, "least_direct_gap_at": "Γ", "band_gap_with_spin_orbit_eV": 5.11, "gap_type_with_spin_orbit": "indirect", "least_direct_gap_with_spin_orbit_eV": 5.19}, "ground_state": {"method": "r²SCAN", "program": "dft", "energy_above_hull_meV_per_atom": 0, "band_gap_eV": 3.93, "band_gap_with_spin_orbit_eV": 3.66, "magnetic_order": "none"}, "run_times": {"this_property": ["HSE06 single point with band energies, 2 runs (12 atoms, 3×3×3 k-mesh): 37 s (bands at 2 k-points) and 52 s (bands at 7 k-points) on 16 vCPUs (AMD EPYC).", "HSE06+SOC single point with band energies (12 atoms, 3×3×3 k-mesh, bands at 2 k-points): 3.0 min on 16 vCPUs (AMD EPYC).", "Together these used 72 vCPU-minutes."]}}